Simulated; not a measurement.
{"formula": "HfZrNbAu", "space_group": "P4mm", "property": "plasma frequency and Fermi velocity", "method": {"name": "r²SCAN", "program": "The DFT code and BoltzTraP2 26.3.1", "known_error": "In our tests on 28 metals, its plasma frequencies missed the measured ones by 13% in the median and were mostly too high, most of all in the magnets Fe and FeSn, at 1.7 and 2.6 times the measured."}, "notes": ["BoltzTraP2 interpolated the bands from 243 irreducible k-points. The sums over the Fermi surface are at 300 K, without spin–orbit coupling. The plasma frequency is Drude's, unscreened. All electrons are taken to have one mean free path λ, which isn't calculated. Correlations that make electrons heavier are left out."], "structure": {"cell": {"a": 3.429, "c": 6.712}, "sites": [["Hf", "1a", 0, 0, 0], ["Zr", "1a", 0, 0, 0.4883], ["Nb", "1b", 0.5, 0.5, 0.2426], ["Au", "1b", 0.5, 0.5, 0.7484]], "relaxed_in": "r²SCAN", "starting_structure": "a calculated one from the Alexandria database"}, "values": {"plasma_frequency_eV": 5.26, "rms_fermi_velocity_1e5_m_per_s": 4.83, "resistivity_times_mean_free_path_1e-16_ohm_m2": 8.94, "lowest_plasma_frequency_eV": 4.56, "highest_plasma_frequency_eV": 5.58, "resistivity_times_mean_free_path_along_best_axis_1e-16_ohm_m2": 7.99, "resistivity_times_mean_free_path_along_worst_axis_1e-16_ohm_m2": 11.7}, "ground_state": {"method": "r²SCAN", "program": "dft", "energy_above_hull_meV_per_atom": 54, "magnetic_order": "none"}, "notes_on_the_results": {"notes": ["The plasma frequency is 5.58 eV in the ab plane and 4.56 along c, with a root mean square of 5.26. On their own k-mesh, these sums have 0.90 states per eV and atom at the Fermi level.", "The resistivity times λ is 7.99 × 10⁻¹⁶ Ω m² in the ab plane and 11.7 along c, with a harmonic mean of 8.94."]}, "run_times": {"this_property": ["r²SCAN single point with band energies, 3 runs (4 atoms, 512 k-points): from 12 s (bands at 105 k-points) to 18 s (bands at 320 k-points) on 4 vCPUs (AMD EPYC), summing to 47 s.", "BoltzTraP2, band interpolation and Boltzmann transport, 2 runs (4 atoms, 5 bands): 5 s (105 irreducible k-points) and 5 s (243 irreducible k-points) on 4 vCPUs (AMD EPYC).", "Together these used 3.8 vCPU-minutes."]}}